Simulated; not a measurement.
{"formula": "C12H16I3KMnO15", "space_group": "P1", "property": "surface energy and band edges", "of": {"face": "(0 0 1)", "terminations": ["K, with H at 0.10 Å beneath it as cut", "H, with H at 0.09 Å and H2O at 0.57 Å beneath it as cut"]}, "method": {"name": "r²SCAN+U+rVV10 (U = 1.7 eV on Mn) on a slab", "program": "dft"}, "notes": ["The slab's two sides differ, so its energy and stress are their means, and any pair of numbers is in the order of the terminations.", "With a U, the d or f electrons at a face may have several states, and no other was sought.", "The slab is bare and stoichiometric. A learned potential (PET-OMat) chose its cut.", "The values leave out spin–orbit coupling.", "The remaining notes are on the crystal's structure and ground state.", "In our tests on oxides of divalent Mn or Ni, the gap in r²SCAN with a U was mostly too narrow, by up to 1.8 eV.", "With spin–orbit coupling a gap in r²SCAN+U+rVV10 is usually too narrow, so it needn't be nearer the real one than the gap without.", "r²SCAN+U+rVV10 can choose the wrong magnetic order, or give one to a crystal that really has none."], "caution": "Some of these results are doubtful; see the notes after them.", "values": {"mean_surface_energy_J_per_m2": null, "ionisation_energy_eV": null, "electron_affinity_eV": null}, "structure": {"cell": {"a": 5.752, "b": 9.037, "c": 10.891, "alpha": 92.43, "beta": 92.36, "gamma": 97.21}, "sites": [["K", "1a", -0.0027, 0.0049, -0.003], ["Mn", "1a", 0.6181, 0.0968, 0.7326], ["H", "1a", 0.0656, 0.0039, 0.6996], ["H", "1a", 0.0844, 0.6407, 0.9173], ["H", "1a", 0.1377, 0.6528, 0.7157], ["H", "1a", 0.1423, 0.0216, 0.2883], ["H", "1a", 0.1585, 0.2713, 0.3025], ["H", "1a", 0.2701, 0.3443, 0.0066], ["H", "1a", 0.3975, 0.3648, 0.8149], ["H", "1a", 0.4405, 0.4218, 0.1883], ["H", "1a", 0.4835, 0.9571, 0.9577], ["H", "1a", 0.5043, -0.0106, 0.3936], ["H", "1a", 0.523, 0.3284, 0.4207], ["H", "1a", 0.463, 0.1324, 0.9658], ["H", "1a", 0.7054, 0.4957, 0.9132], ["H", "1a", 0.8357, 0.0858, 0.5025], ["H", "1a", 0.8011, 0.491, 0.6389], ["H", "1a", 0.9078, 0.7943, 0.5909], ["C", "1a", 0.2671, 0.0739, 0.5169], ["C", "1a", 0.303, 0.2167, 0.2678], ["C", "1a", 0.4292, 0.3013, 0.1663], ["C", "1a", 0.4975, 0.0923, 0.4499], ["C", "1a", 0.5049, 0.223, 0.3657], ["C", "1a", 0.6127, 0.7616, 0.7022], ["C", "1a", 0.6755, 0.2579, 0.1806], ["C", "1a", 0.738, 0.4366, 0.8268], ["C", "1a", 0.7788, 0.5484, 0.7274], ["C", "1a", 0.8719, 0.8036, 0.6893], ["C", "1a", 0.9555, 0.3576, 0.8464], ["C", "1a", 0.9758, 0.6788, 0.7549], ["O", "1a", 0.0091, 0.7207, 0.8812], ["O", "1a", 0.0809, 0.0391, 0.4531], ["O", "1a", 0.1417, 0.4362, 0.8874], ["O", "1a", 0.2263, 0.0696, 0.2213], ["O", "1a", 0.2799, 0.0951, 0.6325], ["O", "1a", 0.3373, 0.2629, 0.0467], ["O", "1a", 0.4676, 0.8482, 0.7046], ["O", "1a", 0.484, 0.0465, 0.9104], ["O", "1a", 0.5437, 0.3293, 0.7896], ["O", "1a", 0.5605, 0.6168, 0.7147], ["O", "1a", 0.6896, 0.1159, 0.5377], ["O", "1a", 0.7177, 0.2216, 0.2966], ["O", "1a", 0.8155, 0.2512, 0.1017], ["O", "1a", 0.9282, 0.9493, 0.7392], ["O", "1a", 0.9373, 0.2208, 0.8185], ["I", "1a", 0.2183, 0.5984, 0.4385], ["I", "1a", 0.498, 0.7347, 0.0816], ["I", "1a", 0.8716, 0.6737, 0.2626]], "relaxed_in": "r²SCAN+U+rVV10 (U = 1.7 eV on Mn)", "starting_structure": "a measured one from the Crystallography Open Database", "slab": {"atoms": 96, "thickness_A": 21.7, "surface_cell": {"a": 5.75, "b": 9.04, "gamma": 97.2}}}, "ground_state": {"method": "r²SCAN+U+rVV10", "program": "dft", "energy_above_hull_meV_per_atom": 160, "magnetic_order": "ferromagnetic", "kind_of_order_is_decided_in_this_method": false}, "notes_on_the_results": {"notes": ["As cut, the slab has an electric field inside, from a polar cut or from charge that passes between its sides, and it wasn't relaxed. Another termination of this face needn't have one. Such a field tilts a slab's levels, and makes its energy depend on its thickness. So its figures are unreliable, and none is given as a value.", "The cut breaks 5.8 K–O (2.82 to 2.85 Å) bonds per nm², besides 3.9 K–O (2.98 to 3.14 Å) and 1.9 H–I (2.48 Å) contacts and 3.9 H···O (1.69 to 1.76 Å) hydrogen bonds, for the two new faces together.", "The remaining notes are on the crystal's structure and ground state.", "The magnetic order is undecided, since the lowest states are too close to rank with confidence."], "on_the_method": {"known_error": "None applies, since it gives no value."}}, "run_times": {"this_property": ["The learned potential PET-OMat, first guess at the structure, which DFT may not use (48 atoms): 45 s on 4 vCPUs (Intel Xeon).", "The learned potential PET-OMat, screening and relaxations of candidate slabs, 8 runs: from 14 s (at most 96 atoms) to 15 min (at most 200 atoms, 7 faces) on 16 vCPUs, summing to 55 min.", "r²SCAN+U+rVV10 single point, 19 runs (spin-polarised): from 24 s (48 atoms, 24 k-points) to 34 min (144 atoms, 50 k-points, cell with vacuum) on 16 vCPUs, summing to 2.2 h.", "r²SCAN+U+rVV10 single point with band energies (48 atoms, 12 k-points, bands at 1 k-point, spin-polarised): 20 s on 16 vCPUs (Intel Xeon).", "HSE06 single point with band energies (48 atoms, 12 k-points, bands at 3 k-points, spin-polarised): 2.3 min on 32 vCPUs (Intel Xeon).", "Together these used 52 vCPU-hours.", "These runs were for 8 cuts of its faces together."]}}